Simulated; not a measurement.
{"series": "Monolayers of NbOI₂'s type, with X, Cl and F (Cl and F on alternate bridges, with the metals paired across Cl)", "what_changes": "the element X", "about": "These values are gathered from the members' own records, and the series may have further members that aren't given here. A pair of members is compared in the methods that have both. The methods disagree on it if two put it in opposite orders, each by more than any stated margin, and it's otherwise too close to tell if one is within that margin. Signs are counted likewise. A percentage is null where the mean size is within the margin. Agreement between methods doesn't show that they're right.", "quantities": [{"quantity": "the size of the polarisation along x, in pC/m", "methods_and_checks": ["Plane-wave PAW DFT in VASP, for free-standing layers with static nuclei, each in its method's own structure. Any values in HSE06 or the RPA are instead single points on the r²SCAN+rVV10 structures. Each layer's type of structure is assumed, and it may never have been made in that form. The layer has metal–oxygen chains along x, which halogens bridge along y, in a rectangular cell of 8 atoms. Its polar shift is the metals' along x, from midway between their oxygens. The pairing is the difference between the long and short metal–metal distances along y. The barrier is the top of the path over the polar form, with that form's lattice held. Polarisations, energies and gaps weren't checked against measurements. r²SCAN+rVV10's polar displacements are 21% off those measured in bulk crystals."], "members": [{"member": "NbOFCl (Cl and F on alternate bridges, with the metals paired across Cl)", "note": "In LDA it's unstable, and is left out. In r²SCAN+rVV10, r²SCAN, PBEsol and LDA another form lies lower. In r²SCAN+rVV10, r²SCAN and PBEsol its path has a deeper well, and so a climb that is greater than the barrier.", "r²SCAN+rVV10": 138.0, "r²SCAN": 153.0, "PBEsol": 140.0, "HSE06": 135.0}, {"member": "TaOFCl (Cl and F on alternate bridges, with the metals paired across Cl)", "r²SCAN+rVV10": 0.0, "r²SCAN": 0.0, "PBEsol": 0.0, "LDA": 0.0}], "agreement": {"margin": 2.0, "all methods": {"on_each_member's_sign": {"agree": 1, "disagree": 0, "too_close_to_tell": 1}, "on_each_pair's_order": {"agree": 1, "disagree": 0}}, "r²SCAN against r²SCAN+rVV10": {"on_each_member's_sign": {"agree": 1, "disagree": 0, "too_close_to_tell": 1}, "on_each_pair's_order": {"agree": 1, "disagree": 0}, "mean_difference": 7.5, "mean_absolute_difference_as_percent_of_the_mean_size": 10.9, "mean_absolute_difference_in_changes_between_members_as_percent_of_their_mean_size": 10.9}, "PBEsol against r²SCAN+rVV10": {"on_each_member's_sign": {"agree": 1, "disagree": 0, "too_close_to_tell": 1}, "on_each_pair's_order": {"agree": 1, "disagree": 0}, "mean_difference": 1.0, "mean_absolute_difference_as_percent_of_the_mean_size": 1.4, "mean_absolute_difference_in_changes_between_members_as_percent_of_their_mean_size": 1.4}}}, {"quantity": "the energy with no polar shift over the polar form's, on that form's lattice, in meV per cell", "methods_and_checks": ["Plane-wave PAW DFT in VASP, for free-standing layers with static nuclei, each in its method's own structure. Any values in HSE06 or the RPA are instead single points on the r²SCAN+rVV10 structures. Each layer's type of structure is assumed, and it may never have been made in that form. The layer has metal–oxygen chains along x, which halogens bridge along y, in a rectangular cell of 8 atoms. Its polar shift is the metals' along x, from midway between their oxygens. The pairing is the difference between the long and short metal–metal distances along y. The barrier is the top of the path over the polar form, with that form's lattice held. Polarisations, energies and gaps weren't checked against measurements. r²SCAN+rVV10's polar displacements are 21% off those measured in bulk crystals."], "members": [{"member": "NbOFCl (Cl and F on alternate bridges, with the metals paired across Cl)", "note": "In LDA it's unstable, and is left out. In r²SCAN+rVV10, r²SCAN, PBEsol and LDA another form lies lower. In r²SCAN+rVV10, r²SCAN and PBEsol its path has a deeper well, and so a climb that is greater than the barrier.", "r²SCAN+rVV10": 23.96, "r²SCAN": 37.59, "PBEsol": 23.09, "HSE06": 55.63}, {"member": "TaOFCl (Cl and F on alternate bridges, with the metals paired across Cl)", "r²SCAN+rVV10": 0.0, "r²SCAN": 0.0, "PBEsol": 0.0, "LDA": 0.0}], "agreement": {"margin": 0.5, "all methods": {"on_each_member's_sign": {"agree": 1, "disagree": 0, "too_close_to_tell": 1}, "on_each_pair's_order": {"agree": 1, "disagree": 0}}, "r²SCAN against r²SCAN+rVV10": {"on_each_member's_sign": {"agree": 1, "disagree": 0, "too_close_to_tell": 1}, "on_each_pair's_order": {"agree": 1, "disagree": 0}, "mean_difference": 6.82, "mean_absolute_difference_as_percent_of_the_mean_size": 56.9, "mean_absolute_difference_in_changes_between_members_as_percent_of_their_mean_size": 56.9}, "PBEsol against r²SCAN+rVV10": {"on_each_member's_sign": {"agree": 1, "disagree": 0, "too_close_to_tell": 1}, "on_each_pair's_order": {"agree": 1, "disagree": 0}, "mean_difference": -0.435, "mean_absolute_difference_as_percent_of_the_mean_size": 3.6, "mean_absolute_difference_in_changes_between_members_as_percent_of_their_mean_size": 3.6}}}, {"quantity": "the polar shift along x, in Å", "methods_and_checks": ["Plane-wave PAW DFT in VASP, for free-standing layers with static nuclei, each in its method's own structure. Any values in HSE06 or the RPA are instead single points on the r²SCAN+rVV10 structures. Each layer's type of structure is assumed, and it may never have been made in that form. The layer has metal–oxygen chains along x, which halogens bridge along y, in a rectangular cell of 8 atoms. Its polar shift is the metals' along x, from midway between their oxygens. The pairing is the difference between the long and short metal–metal distances along y. The barrier is the top of the path over the polar form, with that form's lattice held. Polarisations, energies and gaps weren't checked against measurements. r²SCAN+rVV10's polar displacements are 21% off those measured in bulk crystals."], "members": [{"member": "NbOFCl (Cl and F on alternate bridges, with the metals paired across Cl)", "note": "In LDA it's unstable, and is left out. In r²SCAN+rVV10, r²SCAN, PBEsol and LDA another form lies lower. In r²SCAN+rVV10, r²SCAN and PBEsol its path has a deeper well, and so a climb that is greater than the barrier.", "r²SCAN+rVV10": 0.104, "r²SCAN": 0.118, "PBEsol": 0.103}, {"member": "TaOFCl (Cl and F on alternate bridges, with the metals paired across Cl)", "r²SCAN+rVV10": 0.0, "r²SCAN": 0.0, "PBEsol": 0.0, "LDA": 0.0}], "agreement": {"margin": 0.01, "all methods": {"on_each_member's_sign": {"agree": 1, "disagree": 0, "too_close_to_tell": 1}, "on_each_pair's_order": {"agree": 1, "disagree": 0}}, "r²SCAN against r²SCAN+rVV10": {"on_each_member's_sign": {"agree": 1, "disagree": 0, "too_close_to_tell": 1}, "on_each_pair's_order": {"agree": 1, "disagree": 0}, "mean_difference": 0.007, "mean_absolute_difference_as_percent_of_the_mean_size": 13.5, "mean_absolute_difference_in_changes_between_members_as_percent_of_their_mean_size": 13.5}, "PBEsol against r²SCAN+rVV10": {"on_each_member's_sign": {"agree": 1, "disagree": 0, "too_close_to_tell": 1}, "on_each_pair's_order": {"agree": 1, "disagree": 0}, "mean_difference": -0.0005, "mean_absolute_difference_as_percent_of_the_mean_size": 1.0, "mean_absolute_difference_in_changes_between_members_as_percent_of_their_mean_size": 1.0}}}, {"quantity": "the gap, in eV", "methods_and_checks": ["Plane-wave PAW DFT in VASP, for free-standing layers with static nuclei, each in its method's own structure. Any values in HSE06 or the RPA are instead single points on the r²SCAN+rVV10 structures. Each layer's type of structure is assumed, and it may never have been made in that form. The layer has metal–oxygen chains along x, which halogens bridge along y, in a rectangular cell of 8 atoms. Its polar shift is the metals' along x, from midway between their oxygens. The pairing is the difference between the long and short metal–metal distances along y. The barrier is the top of the path over the polar form, with that form's lattice held. Polarisations, energies and gaps weren't checked against measurements. r²SCAN+rVV10's polar displacements are 21% off those measured in bulk crystals."], "members": [{"member": "NbOFCl (Cl and F on alternate bridges, with the metals paired across Cl)", "note": "In LDA it's unstable, and is left out. In r²SCAN+rVV10, r²SCAN, PBEsol and LDA another form lies lower. In r²SCAN+rVV10, r²SCAN and PBEsol its path has a deeper well, and so a climb that is greater than the barrier.", "r²SCAN+rVV10": 0.918, "r²SCAN": 0.931, "PBEsol": 0.597, "PBEsol with spin–orbit coupling": 0.595, "HSE06": 1.741}, {"member": "TaOFCl (Cl and F on alternate bridges, with the metals paired across Cl)", "r²SCAN+rVV10": 1.03, "r²SCAN": 1.007, "PBEsol": 0.663, "PBEsol with spin–orbit coupling": 0.637, "LDA": 0.651, "HSE06": 1.791}], "agreement": {"margin": 0.02, "all methods": {"on_each_member's_sign": {"agree": 2, "disagree": 0}, "on_each_pair's_order": {"agree": 1, "disagree": 0}}, "r²SCAN against r²SCAN+rVV10": {"on_each_member's_sign": {"agree": 2, "disagree": 0}, "on_each_pair's_order": {"agree": 1, "disagree": 0}, "mean_difference": -0.005, "mean_absolute_difference_as_percent_of_the_mean_size": 1.8, "mean_absolute_difference_in_changes_between_members_as_percent_of_their_mean_size": 32.1}, "PBEsol against r²SCAN+rVV10": {"on_each_member's_sign": {"agree": 2, "disagree": 0}, "on_each_pair's_order": {"agree": 1, "disagree": 0}, "mean_difference": -0.344, "mean_absolute_difference_as_percent_of_the_mean_size": 35.3, "mean_absolute_difference_in_changes_between_members_as_percent_of_their_mean_size": 41.1}, "PBEsol with spin–orbit coupling against r²SCAN+rVV10": {"on_each_member's_sign": {"agree": 2, "disagree": 0}, "on_each_pair's_order": {"agree": 1, "disagree": 0}, "mean_difference": -0.358, "mean_absolute_difference_as_percent_of_the_mean_size": 36.8, "mean_absolute_difference_in_changes_between_members_as_percent_of_their_mean_size": 62.5}, "HSE06 against r²SCAN+rVV10": {"on_each_member's_sign": {"agree": 2, "disagree": 0}, "on_each_pair's_order": {"agree": 1, "disagree": 0}, "mean_difference": 0.792, "mean_absolute_difference_as_percent_of_the_mean_size": 81.3, "mean_absolute_difference_in_changes_between_members_as_percent_of_their_mean_size": 55.4}}}]}